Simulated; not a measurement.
{"formula": "Fe2TiO4", "space_group": "P2_1", "property": "effective masses", "method": {"name": "r²SCAN+U without spin–orbit coupling or phonons, as the bare bands' conductivity masses, averaged over each edge's carriers at 300 K", "program": "The DFT code and BoltzTraP2 26.3.1"}, "notes": ["A carrier's mass is the harmonic mean over directions.", "The distance to the next band is the least at one k-point, among the states within 0.1 eV of the edge.", "The moments are held in their order, which a real crystal may have lost at 300 K. Another order, even of nearly the same energy, can halve or double a heavy mass.", "Values are capped at 50 mₑ. A heavier mass is only rough, and the interpolation's noise can make it far too light.", "These masses can depend strongly on the U, and with the same U two codes differed by a quarter in one of our tests. Real carriers in such a crystal may hop as small polarons, which are left out.", "The remaining notes are on the crystal's structure and ground state.", "In our tests on oxides, the gap in r²SCAN with a U missed measured ones by 0.5 eV on average, and was about as often too wide as too narrow.", "r²SCAN+U can choose the wrong magnetic order, or give one to a crystal that really has none.", "With a U, an order of the d orbitals can distort a crystal far more than it really does."], "caution": "Some of these results are doubtful; see the notes after them.", "structure": {"cell": {"a": 2.986, "b": 9.948, "c": 5.068, "beta": 95.42}, "sites": [["Fe", "2a", 0.0209, 0, 0.2829], ["Fe", "2a", 0.2085, 0.3571, 0.2221], ["Ti", "2a", 0.4225, 0.6977, 0.2362], ["O", "2a", 0.0413, 0.2822, 0.5549], ["O", "2a", 0.1122, 0.1555, 0.0003], ["O", "2a", 0.3782, 0.8856, 0.0462], ["O", "2a", 0.4139, 0.5412, 0.4429]], "relaxed_in": "r²SCAN+U (U = 2.5 eV on Fe and 1.4 eV on Ti)", "starting_structure": "a calculated one from the Materials Project"}, "values": {"electron_mass_mₑ": 5.4, "electron_masses_by_direction_mₑ": {"along a": 1.9, "normal to the ab plane": "over 50", "along b": "over 50"}, "electron_density_of_states_mass_mₑ": 14, "effective_density_of_conduction_states_at_300_K_per_cm3": 1.4e+21, "distance_to_the_next_conduction_band_of_its_spin_eV": 0.0, "hole_mass_mₑ": "over 50", "hole_masses_by_direction_mₑ": {"along [101]": 36, "along b": "over 50", "at 28° from a": "over 50"}, "hole_density_of_states_mass_mₑ": 29, "effective_density_of_valence_states_at_300_K_per_cm3": 4e+21, "distance_to_the_next_valence_band_of_its_spin_eV": 0.0}, "ground_state": {"method": "r²SCAN+U", "program": "dft", "energy_above_hull_meV_per_atom": 45, "magnetic_order": "antiferromagnetic"}, "notes_on_the_results": {"notes": ["Electrons: 1.88 mₑ along a, 67 normal to the ab plane and 84 along b, with a harmonic mean of 5.38. Their density-of-states mass, with all bands and valleys, is 14.5 mₑ. Two bands of one spin meet at the edge, to within 5 meV.", "Holes: 35.6 mₑ along [101], 63 along b and 220 at 28° from a, with a harmonic mean of 62. Their density-of-states mass, with all bands and valleys, is 29.4 mₑ. At the edge's own wavevector, the next band of its spin lies 0.03 eV lower. Among the states within 0.1 eV of the edge, that vertical distance falls to zero.", "The magnetic cell is twice as large as the crystal's primitive cell. That folds the bands, so the next band can be the same one, brought from another wavevector.", "The remaining notes are on the crystal's structure and ground state.", "The crystal's relaxation began in space group Cmc2_1 with 14 atoms in the primitive cell, and didn't keep that symmetry.", "Another structure of this formula, one built by analogy with a form of Mn₂TiO₄, in space group P4_3, lies 40 meV per atom below the crystal.", "Another structure of this formula, in space group C2/m, lies 34 meV per atom below the crystal.", "The lowest calculated mixture of competing phases rests on the fitted energy of Fe, with which that metal's compounds are usually off by 0.1 eV for each of its atoms, and seldom by over 0.3. Alloys and other metal-rich compounds of Fe are left out in r²SCAN+U, and one of them might lower the mixture.", "Against the structure on which the magnetic orders were first compared, the lowest one's relaxation strains the crystal by up to 11.0% and shifts atoms by up to 0.46 Å."], "on_the_method": {"known_error": "We have no test on magnets or on bands as narrow as its electrons' and holes', whose masses depend strongly on the functional and the U, and whose real carriers often hop as small polarons."}}, "run_times": {"this_property": ["r²SCAN+U single point with band energies, 5 runs (28 atoms, 160 k-points, spin-polarised): from 24 s (bands at 1 k-point) to 7.7 min (bands at 320 k-points) on 16 vCPUs, summing to 15 min.", "BoltzTraP2, band interpolation and Boltzmann transport (28 atoms, 16 bands, 283 irreducible k-points): 5 s on 4 vCPUs (Intel Xeon).", "Together these used 4.1 vCPU-hours."]}}